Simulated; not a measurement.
{"formula": "InSe", "space_group": "P6_3/mmc", "property": "point defect", "of": {"defect": "F on Se's site"}, "method": {"name": "DD-RSH-CAM supercell at one k-point, with the atoms held where r²SCAN+rVV10 left them after a search in PBEsol, and corrected for its size", "program": "VASP 6.6.1, with our DFT code for the band gap and the permittivities, and pydefect 0.10.1 for the correction", "known_error": "Seventeen donors' levels were 0.19 eV from measured ones on average, but the six deeper than 0.1 eV were 0.4 off and the worst 1.7."}, "notes": ["Charges from +1 to −1 were calculated, in a supercell of 56 atoms whose images lie 10.6 Å apart. There, at one mean-value k-point, away from Γ, VASP relaxed nine defect structures with PBEsol, and then, with r²SCAN+rVV10, the best at each charge that the defect held. A relaxation stops, often at its first step in the second functional, once it is predicted to gain under 4 meV more in the first or 8 meV in the second, and that gain is counted. One that runs out of steps may have up to 50 meV left. The size correction (after Kumagai and Oba) uses a static permittivity of 7.4 to 10.5 by axis.", "Only the nearest neighbours are listed, so longer bonds may be left out."], "caution": "The crystal's structure or ground state is in some doubt; see the notes after the results.", "values": {"host_band_gap_eV": 1.54, "stable_charges": [1, -1], "further_charges_may_be_stable": true, "transition_levels": [{"charges": "+1/-1", "above_valence_band_eV": 1.1, "below_conduction_band_eV": 0.44}]}, "structure": {"cell": {"a": 4.017, "c": 16.931}, "sites": [["In", "4f", "1/3", "2/3", 0.1677], ["Se", "4f", "1/3", "2/3", 0.5928]], "relaxed_in": "r²SCAN+rVV10", "starting_structure": "a calculated one from the Materials Project"}, "ground_state": {"method": "r²SCAN+rVV10", "program": "our DFT code", "energy_above_hull_meV_per_atom": 0, "magnetic_order": "none"}, "notes_on_the_results": {"notes": ["VASP then ran DD-RSH-CAM on three of the defect's structures and on the perfect cell, with the atoms held. Those are the states that were stable in r²SCAN or might become so, and the hybrid hasn't tested any other charge. The valence-band top is the perfect cell's highest level, moved by r²SCAN's step from its k-point to the true top, and the gap of 1.5 eV is DD-RSH-CAM's by our DFT code. DD-RSH-CAM's share of exact exchange falls from 100% at short range to 14% at long range, which is the inverse of the crystal's electronic permittivity, and is half way between at 0.4 Å.", "As the Fermi level rises through the gap, the defect's charge goes from +1 to −1. (+1/−1) lies 1.10 eV above the valence-band top and 0.44 eV below the conduction-band bottom. It takes more than one electron at once, but there the charge 0 lies 0.02 eV higher, so near that a negative U isn't shown.", "Counting from the valence-band top, the study from r²SCAN+rVV10's energies, in HSE06's gap of 1.2 eV, has (+1/−1) at 0.84 eV. That puts (+1/−1) 0.36 eV below HSE06's conduction-band bottom.", "At a charge of +1, it has 3 In at 2.35 Å, where Se had 3 In at 2.64 Å, and lies 0.9 Å off the site. At a charge of −1, it has 2 In at 2.13 to 2.25 Å, where Se had 3 In at 2.64 Å, and lies 1.0 Å off the site.", "The remaining notes are on the crystal's structure and ground state.", "At its size, the gap in r²SCAN+rVV10 is typically 20 to 40% too narrow, by our tests, and can be under half the real one."]}, "run_times": {"this_property": ["Our DFT code, r²SCAN DFPT permittivity and Born charges with their ground state (8 atoms, 128 k-points, 128-point k-mesh for the density and further k-points of its own for the field's response): 72 s on 4 vCPUs (Intel Xeon 6975P-C).", "Our DFT code, RPA@r²SCAN dielectric matrix at one q-point with its ground state (8 atoms, 4 k-points, 987 empty bands, 150 eV screening cutoff): 14 s on 16 vCPUs (AMD EPYC).", "Our DFT code, DD-RSH-CAM single point (8 atoms, 98 k-points): 46 s on 16 vCPUs (AMD EPYC).", "Our DFT code, r²SCAN single point, 2 runs (8 atoms): 5 s (72 k-points) and 9 s (243 k-points) on 4 vCPUs (Intel Xeon 6975P-C).", "Our DFT code, r²SCAN single point with band energies, 3 runs (8 atoms): from 6 s (98 k-points, bands at 4 k-points) to 9 s (128 k-points, bands at 78 k-points) on 4 vCPUs, summing to 23 s.", "Our DFT code, HSE06 single point (8 atoms, 98 k-points): 26 s on 16 vCPUs (AMD EPYC).", "Our DFT code, r²SCAN DFPT Γ-point phonons, permittivity and Born charges with their ground state (8 atoms, 128 k-points, 128-point k-mesh for the density and further k-points of its own for the field's response): 24 s on 16 vCPUs (AMD EPYC).", "pydefect, finite-size charge corrections, 10 runs: 2 to 3 s each on 4 vCPUs (AMD EPYC), summing to 27 s.", "Its runs, timed or not, include those on the perfect crystal, and the semilocal search for the defect's structures."]}}